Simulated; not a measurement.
{"formula": "NbSe2Br2", "space_group": "C2/m", "property": "one free layer's structure and bands, and the energy to peel it off the crystal", "method": {"name": "r²SCAN+rVV10, with HSE06 for the gap that is marked so", "program": "dft", "known_error": "In our tests its exfoliation energies lay within the wide scatter of measurements for three crystals and 35% under the one measurement for a fourth, the gaps of 11 monolayers were on average a fifth narrower than tunnelling spectra give on a substrate (which itself narrows them), and the ionisation energies of three dichalcogenides were within 0.15 eV of the usual values on a substrate, so that with the narrow gaps their affinities came out 0.4 to 0.6 eV too large, while wide-gap BN's ionisation energy was 1.5 eV too small. Those tests were all without HSE06."}, "notes": ["Here k is in the reciprocal vectors of the layer's cell.", "The layer's values leave out spin–orbit coupling.", "The shortest contact between the crystal's layers is Se–Se.", "The layer was relaxed with about 14 Å of vacuum between its images, keeping its symmetry, and wasn't tested for distortions or unstable vibrations. Its cell is converged to about 0.3% by its stress, with any steps made between relaxations in fixed cells.", "The space group and the ground state are the bulk crystal's, as are the sizes of the errors in the later notes, though their warnings about the method hold for the layer too."], "caution": "Some of these results are doubtful; see the notes after them.", "structure": {"free_layer": {"layer_group_in_its_standard_setting": "c2/m11", "cell": {"a": 6.666, "b": 6.731, "gamma": 119.68}, "columns": ["element", "x", "y", "height_Å"], "atoms": [["Nb", 0.1255, 0.2509, 0.0], ["Nb", 0.8745, 0.7491, 0.0], ["Se", 0.9876, 0.0, -2.182], ["Se", 0.7049, 0.0, -0.893], ["Se", 0.2951, 0.0, 0.893], ["Se", 0.0124, 0.0, 2.182], ["Br", 0.1049, 0.5844, -1.533], ["Br", 0.5205, 0.4157, -1.533], ["Br", 0.4795, 0.5844, 1.533], ["Br", 0.8952, 0.4157, 1.533]], "relaxed_in": "r²SCAN+rVV10"}, "bulk_crystal": {"cell": {"a": 6.666, "b": 11.697, "c": 7.106, "beta": 111.7}, "sites": [["Nb", "4g", 0, 0.1256, 0], ["Se", "4i", 0.1447, 0, 0.3309], ["Se", "4i", 0.3488, 0, 0.1341], ["Br", "8j", 0.2216, 0.2083, 0.7681]], "relaxed_in": "r²SCAN+rVV10", "starting_structure": "a measured one from the Crystallography Open Database"}}, "values": {"exfoliation_energy_meV_per_Å2": 15.4, "exfoliation_energy_meV_per_atom": 60, "layer_band_gap_eV": 1.39, "layer_gap_is_direct": null, "layer_least_direct_gap_eV": 1.41, "layer_least_direct_gap_at": "k = (0, 0.5)", "layer_band_gap_hse06_eV": 2.09, "layer_ionisation_energy_eV": 5.54, "layer_electron_affinity_eV": 4.15, "layer_magnetic_order": "none", "layer_thickness_between_outermost_nuclei_Å": 4.36, "layer_strain_when_freed_percent": 0.0, "layer_spacing_in_the_crystal_Å": 6.6, "shortest_contact_between_layers_Å": 3.59}, "ground_state": {"method": "r²SCAN+rVV10", "program": "dft", "energy_above_hull_meV_per_atom": 0, "magnetic_order": "none"}, "notes_on_the_results": {"notes": ["The layer's gap comes out indirect, with its valence top at a point near k = (0.03, 0.31) and its conduction bottom at k = (0, 0.5), but by under 0.1 eV, too little for the method to settle.", "In HSE06, by the DFT code, at the same positions and without spin–orbit coupling, the layer's gap is 2.09 eV, direct or nearly so. The crystal's gap in HSE06 is 1.73 eV.", "The remaining notes are on the crystal's structure and ground state.", "At its size, the gap in r²SCAN+rVV10 is typically 20 to 40% too narrow, by our tests, and can be under half the real one."]}, "run_times": {"this_property": ["r²SCAN+rVV10 single point, 8 runs (10 atoms): from 9 s to 17 s (both of those: 4×4×4 k-mesh) on 4 vCPUs (AMD EPYC), summing to 98 s.", "r²SCAN+rVV10 relaxation in a fixed cell, 3 runs (10 atoms, 16 k-points, cell with vacuum): from 8 s to 11 s (both of those: 6 steps) on 16 vCPUs (AMD EPYC), summing to 27 s.", "r²SCAN+rVV10 single point with band energies, 3 runs (10 atoms, 16 k-points, cell with vacuum): from 8 s (bands at 36 k-points) to 11 s (bands at 63 k-points) on 16 vCPUs (AMD EPYC), summing to 27 s.", "HSE06 single point with band energies (10 atoms, 12 k-points, bands at 4 k-points, cell with vacuum): 21 s on 32 vCPUs (AMD EPYC).", "HSE06 single point with band energies (10 atoms, 4×4×4 k-mesh, bands at 4 k-points): 21 s on 16 vCPUs (AMD EPYC).", "Together these used 38 vCPU-minutes."]}}